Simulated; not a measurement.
{"formula": "K3Y2RhO6", "space_group": "C2/m", "property": "refractive index and optical absorption", "method": {"name": "r²SCAN by independent particles, moved to HSE06's gap, without excitons, local fields, phonons or spin–orbit coupling", "program": "dft", "known_error": "In our tests on 54 crystals with direct gaps over 1.2 eV, it missed the refractive index measured below the gap by 3% on average, while Abbe numbers were about a quarter too high, and absorption near the edge was often only half the measured."}, "notes": ["If this gap lies between the filled and the empty d levels of Rh, excitations within that shell can absorb light far below it.", "The onsets share the error of HSE06's gap. In our tests on 13 compounds of Ru, Rh or Os without moments, to which it gave under 2.3 eV, HSE06's gap was always wider than the measured one, by 0.35 eV on average.", "Coordinates of k are in the reciprocal axes of the conventional cell.", "The remaining notes are on the crystal's structure and ground state.", "In our tests on compounds of Rh, Ir, Pd, Pt or Au with oxygen or a halogen, the gap in r²SCAN was typically 30 to 50% narrower than HSE06's, which may itself be too wide."], "structure": {"cell": {"a": 5.771, "b": 9.985, "c": 6.436, "beta": 107.24}, "sites": [["K", "2a", 0, 0, 0], ["K", "4g", 0, 0.3386, 0], ["Y", "4h", 0, 0.167, 0.5], ["Rh", "2d", 0, 0.5, 0.5], ["O", "4i", 0.2439, 0, 0.6856], ["O", "8j", 0.2208, 0.3413, 0.6869]], "relaxed_in": "r²SCAN", "starting_structure": "a calculated one from the Alexandria database"}, "values": {"refractive_index_at_long_wavelengths": 1.93, "electronic_permittivity": 3.74, "refractive_index_at_589_nm": 1.98, "refractive_index_at_589_nm_by_polarisation": {"perpendicular to the ab plane": 1.9, "along a": 2.02, "along b": 2.02}, "birefringence_at_long_wavelengths": 0.106, "birefringence_at_589_nm": 0.122, "abbe_number": 28, "onset_of_direct_absorption_at_1_per_μm_eV": 3.85, "onset_above_band_gap_eV": 0.09, "onset_of_direct_absorption_at_10_per_μm_eV": 3.93, "direct_absorption_at_589_nm_per_μm": 0, "efficiency_of_an_ideal_solar_cell_0.5_μm_thick_by_direct_absorption_percent": 0.2}, "ground_state": {"method": "r²SCAN", "program": "dft", "energy_above_hull_meV_per_atom": 60, "magnetic_order": "none"}, "notes_on_the_results": {"notes": ["Every transition is moved up by 1.54 eV, which makes the least direct gap 3.81 eV, as in HSE06. The band gap in HSE06 is 3.76 eV, and without phonons nothing is absorbed between the two.", "The transition across r²SCAN's least direct gap, at a point near k = (0.47, 0.02, −0.56), is forbidden or nearly so: its Kane energy 2|p|²/m is under 0.01 eV. The first transition at that point whose mean Kane energy is 1 eV or more lies 2.02 eV higher.", "The polarisations' onsets lie close together: their spread, from where one reaches 1 per μm to where all do, is 0.04 eV.", "Up to 11 eV, the mean ε₂, smoothed by 0.1 eV, has peaks of 0.92 at 4.0 eV, 6.0 at 5.9 eV and 4.8 at 7.4 eV."]}, "run_times": {"this_property": ["HSE06 single point with band energies (12 atoms, 63 k-points, bands at 12 k-points): 32 s on 16 vCPUs (Intel Xeon).", "r²SCAN single point with independent-particle optics (12 atoms, 100 k-points, 104 bands, k·p interpolation between the k-points): 52 s on 4 vCPUs (Intel Xeon).", "r²SCAN single point with independent-particle optics (12 atoms, 100 k-points, 1 k-point for the optics, 33 empty bands): 18 s on 4 vCPUs (Intel Xeon).", "Together these used 13 vCPU-minutes."]}}